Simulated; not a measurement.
{"formula": "LaPN2", "space_group": "C2/c", "property": "relaxed structure and formation energy", "method": {"name": "r²SCAN", "program": "dft", "known_error": "On compounds other than oxides and halides in our tests, it missed measured formation enthalpies by 0.06 eV per atom and volumes by 1.6% on average. Its competing phases and elements may have used one too. Put on one zero, their energies agreed within 0.13 meV per atom in nine of ten, but about one magnetic run in fifty ended in another state."}, "notes": ["A learned potential took the relaxation's first steps, and DFT finished it. No distortion of lower symmetry was looked for, except any that an order of spins or orbitals brings, so the crystal may be unstable against one.", "The hull is built from a list of measured and predicted phases of these elements, in the same method. Most of those were relaxed by a learned potential and then loosely by DFT, which in a few left the potential's cell as it was.", "The formation energy is relative to double hcp La, black P (measured enthalpies usually start from red P or else from white P, which lies higher) and N₂ molecules.", "Our list of phases has no other structure of this formula, so none was compared."], "values": {"formation_energy_eV_per_atom": -1.162, "energy_above_hull_meV_per_atom": 203, "cohesive_energy_eV_per_atom": 5.39, "band_gap_eV": 1.08, "gap_is_direct": false, "least_direct_gap_eV": 1.76, "density_g_per_cm3": 4.69, "volume_Å3_per_atom": 17.51, "magnetic_order": "none", "dimensions_of_bonding": 3, "is_polar": false, "nearest_neighbours_Å": {"P–N": 1.6, "La–N": 2.52}, "neighbours": {"La": "6 N (2 at 2.52, 2 at 2.59 and 2 at 2.66 Å) and 2 P at 3.15 and 3.22 Å [2 more P at 3.51 Å]", "P": "2 N at 1.60 Å (115° apart) and 2 La at 3.15 and 3.22 Å", "N": "1 P at 1.60 Å and 3 La (1 at 2.52, 1 at 2.59 and 1 at 2.66 Å)"}, "shortest_distances_of_other_pairs_Å": {"La–La": 3.92}, "lowest_mixture_of_other_formulas": [{"formula": "La2P3N7", "space_group": "C2/c", "share_of_atoms": 0.632, "formation_energy_eV_per_atom": -1.26, "structure_is_by_analogy": true}, {"formula": "La3PN5", "space_group": "I4/mcm", "share_of_atoms": 0.237, "formation_energy_eV_per_atom": -1.391, "structure_is_from": "OQMD"}, {"formula": "LaP", "space_group": "Fm-3m", "share_of_atoms": 0.132, "formation_energy_eV_per_atom": -1.823, "structure_is_from": "the Materials Project"}], "energy_above_that_mixture_meV_per_atom": 203}, "structure": {"cell": {"a": 7.014, "b": 6.366, "c": 6.986, "beta": 116.06}, "sites": [["La", "4e", 0, 0.1502, 0.25], ["P", "4e", 0, 0.656, 0.25], ["N", "8f", 0.1208, 0.2094, 0.6435]], "relaxed_in": "r²SCAN", "before_relaxation": {"source": "a calculated one from the Open Quantum Materials Database", "space_group": "C2/c", "cell": {"a": 6.983, "b": 6.324, "c": 6.961, "beta": 116.14}, "sites": [["La", "4e", 0, 0.1496, 0.25], ["P", "4e", 0, 0.6546, 0.25], ["N", "8f", 0.1214, 0.2084, 0.6422]]}}, "notes_on_the_results": {"notes": ["Through its 6 N, La shares edges with 4 La, and corners with 4 La (La–N–La 129°). That count leaves out P.", "The relaxed crystal is itself among the listed phases, one from OQMD.", "No moments survive from a start with parallel spins.", "The band gap is indirect, from a point near k = (0, 0.75, 0) to a point near k = (0.19, 0, −0.48). The least direct gap lies at a point near k = (0, 0.57, 0). Here k is in the reciprocal axes of the conventional cell.", "At its size, the gap in r²SCAN is typically 20 to 40% too narrow, by our tests, and can be under half the real one."]}, "run_times": {"relaxation_and_ground_state": ["The learned potential PET-MAD, first guess at the structure, which DFT may not use (8 atoms): 11 s on 4 vCPUs (AMD EPYC).", "r²SCAN single point, 2 runs (8 atoms): 10 s (300 k-points) and 11 s (75 k-points, spin-polarised) on 4 vCPUs (AMD EPYC).", "r²SCAN relaxation (8 atoms, 75 k-points, 6 steps): 11 s on 4 vCPUs (AMD EPYC).", "r²SCAN single point with band energies, 3 runs (8 atoms, 75 k-points): from 9 s (bands at 28 k-points) to 20 s (bands at 135 k-points) on 4 vCPUs (AMD EPYC), summing to 39 s.", "Together these used 5.5 vCPU-minutes."]}}